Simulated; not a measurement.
{"film": "amorphous In–Si oxide (In:Si = 5:1)", "defect": "one added H", "series": "Added H atoms in amorphous In–Si oxide (In:Si = 5:1), from site to site", "method": "Plane-wave PAW DFT in our DFT code, at the one k-point (¼, ¼, ¼) and at the film's own fixed lattice. r²SCAN found the structures, with the middle of a smooth cutoff at 330 eV in the searches and then at 540 eV. HSE06, DD-PBE0 and HISS are single points at those structures, at 510 eV. DD-PBE0 has 1/ε∞ = 0.274 of exact exchange, by the film's calculated ε∞, and HISS is a double range-separated hybrid. An even number of electrons was relaxed without spin, and then tested for a lower magnetic state in r²SCAN, but in the hybrids only at saddles with a narrow gap. \"HSE06, relaxed\" is no single point, but has each structure converged again in HSE06. At each charge DFT relaxed starting structures about the site, and for a full shell that stayed there a learned potential proposed more. The lowest form at the site was taken, which needn't be the lowest in the cell. Where hops were searched, it then settled, step by step, into any lower minimum that it reaches with its electrons kept, either over less than 0.2 eV or, if that minimum is no hop away, by a way no higher than its lowest hop. Values are for the settled form unless they say otherwise. H was searched throughout one sphere, of radius 3.5 Å about an O, so its forms lie at different places. At +1 it's a hydroxyl. At −1 it was searched as H⁻ on metal, and separately as a hydroxyl beside two electrons that metals trap within 4.2 Å of the H, and a level takes the lower of those in each method unless it says otherwise. That second search mostly began by drawing two metals together as the O between them made way, or by making room for a lone pair on any Sn, Sb or Ge. It had no learned potential, hops or settling, so how fast its form arises is unknown, and charge 0 wasn't started from it. A hop moves an O or H by over 1.5 Å to another site, or changes what an H is bonded to. It keeps any trapped electrons at every minimum and saddle on its way, and in r²SCAN has a barrier back of at least 0.15 eV. Its barrier is r²SCAN's highest saddle over the start, with no zero-point energy or correction for images. Where it has several, those within 0.1 eV of that one were tested too, and some lower ones, as where its prefactor is large. Its rate adds the waiting time over any of them that lengthens the wait by a quarter or more in some method. An untested one may still be the slowest. A rate is along that one way, and counts no time in any minimum but the start. A hop's end may fall further. A single hop may be undone, so these aren't the activation energies of diffusion. Climbing-image nudged elastic bands (NEBs) ran towards the likeliest neighbouring minima. A saddle was sought at each hump, and any that converged was relaxed down both sides, until saddles, or NEBs with no hump, joined the two ends, or a few rounds had run. The lowest hops found are given, with each sort of end in turn. Rates are from harmonic transition-state theory with quantum modes and no thermal expansion, times Skodje and Truhlar's tunnelling factor for a parabolic barrier. A prefactor is one saddle's rate divided by exp(−barrier/kT), so it includes the zero-point energy, which the barrier leaves out. Every method's rate has r²SCAN's prefactor, in which any other mode within 15 cm⁻¹ of zero counts as 15. The modes are the whole cell's, at the lower cutoff. Structures and charges are r²SCAN's. A metal counts as bonded to O and to H within 2.65 and 2.45 Å for In and 2.15 and 1.95 Å for Si. A bond to O is broken or made if it passes that by 0.15 Å on both sides. Coordinates are in Å from the O, the vacant site, the H or the middle of two H.", "film's_making": "The film is modelled by 6 cubic and periodic cells of 155 atoms, with no surface and no hydrogen of their own. They're fully oxidised (In at +3, Si at +4), so no cation dopes them, and they have no carriers. A learned potential cooled each from a melt, at 30 K/ps from 1,900 to 700 K, at no pressure. Its cations began mixed at random, and cells so small can't show whether they would separate. r²SCAN relaxed the cells to zero pressure, though a cube keeps a shear stress, mostly of 1 to 2 GPa, and aged them: it put a vacancy (neutral, and +2) or a proton at each O, or a hydride beside each metal atom, relaxed, undid that and relaxed again, and kept forms that were over 0.04 eV lower with no O–O or metal–metal bond. A wider search can still find lower ones. A sputtered or ALD film isn't made so, and its structure may differ.", "known_errors": "A random sample of defects was repeated, across some tens of amorphous oxides of In or Sn with various other cations. At the same structures, 55 r²SCAN barriers differed in VASP by 0.04 eV (root mean square; 5% of their mean). Against the RPA at the same structures, 227 barriers differed by 14% of their mean in r²SCAN, 8% in HSE06, 7% in DD-PBE0 and 18% in HISS (root mean squares). On average r²SCAN's were 7% lower, and HISS's 7% higher. The following tests are of the same methods in amorphous In–Ga–Zn oxides, and not in this film. At 34 sites r²SCAN's search was repeated with twice the effort and another seed. Of their 50 lowest barriers, 37 stayed within 0.05 eV. The rest moved by a median of 24%, and three several-fold, mostly as the defect began in another form. At the full cutoff and with opposite finite differences, 12 hops' r²SCAN prefactors moved by 0.08 of a decade (root mean square; 20%), but the harmonic approximation itself wasn't tested. Converged again in cells eight times as large, in r²SCAN at the lower cutoff, 61 barriers moved by 0.10 eV (root mean square; 12% of their mean), and most where the defect rearranges the film widely. Nine more had saddles whose filled level lay over r²SCAN's conduction edge or within 0.3 eV of it, and at least four of those ionised. Even with their electrons kept at the defect, the nine fell by 25% on average (17% in HSE06 at those structures), and two by over 75%. ", "lab_check": "Nothing that this method gives for defects in this film has been checked against measurements. Against six measured amorphous oxides with Sn or Mg, HSE06's gaps were on average 31% too narrow, and HISS's and DD-PBE0's 12 and 15% off (root mean squares). What follows is of the same method in oxides of In, Ga and Zn alone. We found no measurement of single hops in a film, or of H⁻'s, so only H⁺'s long-range diffusion was tested. For H⁺ in crystalline In₂O₃, HSE06's diffusivity at 450 °C was 6 times the measured one, within our bar of 30 times, but its activation energy was 44% (0.21 eV) too high, which misses our bar of 25%. In amorphous InGaZnO₄, HSE06's diffusivity (a geometric mean of eight cells) was off from four measured ones by a factor of 12 (from the logarithms' root mean square), within the bar of 30, being about 12 times too low at 100 °C and 19 times too high at 400. Its activation energy was 54% (0.44 eV) over the slope through those four, which misses the bar of 25%, and the other methods' were 46 to 68% over. The search was widened after the first comparison, in which HSE06 had a factor of 14 and 61%. The four are from one study, by way of a later paper's figure, of films rich in H whose ratio we took to be 1:1:1, and don't lie on one line: deuterium's slope up to 200 °C is 0.89 eV, and H's from 300 °C is 1.29. In crystalline ZnO, where we set no bar as measured slopes disagree, HSE06's diffusivity at 300 °C was about 85 times two measured ones, which traps may lower. Models of films' anneals and transistors' drift that were built on like calculations have missed their tests against measurements.", "cell": {"atoms": "In50 Si10 O95", "side_Å": 12.83, "film's_density_g/cm³": 6.14}, "site": "cell 3, site 75, an O that was chosen at random, apart from its cell's others", "charges": [{"charge": "+1", "start": {"hydrogen_is": "a hydroxyl", "hydrogen": [{"nearest_O_Å": 0.98, "next_O_Å": 1.96, "between_those_O_Å": 2.63, "nearest_O's_metals": "In at 2.15 Å (6 O), In at 2.20 Å (6 O), In at 2.28 Å (5 O)", "Bader_charge_e": 0.62}]}, "search": "15 relaxations at neighbouring places, 52 NEBs and 61 saddles", "hops": [{"hop": "the proton moves to another O", "saddles_on_the_way": 1, "H_moves_Å": [1.19], "film's_change": {"furthest_move": "In by 0.22 Å"}, "saddle": {"its_unstable_mode_moves_most": "H", "hydrogen": [{"nearest_O_Å": 1.178, "next_O_Å": 1.28, "between_those_O_Å": 2.37, "nearest_O's_metals": "Si at 1.63 Å (4 O), In at 2.27 Å (5 O)", "Bader_charge_e": 0.63}], "atoms_within_3.5_Å_of_the_moving_H_xyz": "H 0.00 0.00 0.00; O -0.73 -0.01 0.93; O 0.41 -0.57 -1.07; In -1.46 -1.59 -0.52; Si -1.75 1.18 1.37; In 2.52 -0.79 -0.97; O 2.28 -1.26 1.12; O -2.32 1.85 0.00; O 0.88 2.84 0.03; In -0.01 -0.14 -3.15; O -2.00 -0.70 -2.42; O 2.60 1.51 -1.40; O -0.91 -3.14 0.74; In 0.92 -2.52 2.02; O -1.04 2.36 2.31", "imaginary_wavenumber_cm⁻¹": 946}, "end": {"hydrogen_is": "a hydroxyl", "hydrogen": [{"nearest_O_Å": 0.975, "next_O_Å": 2.16, "between_those_O_Å": 2.71, "nearest_O's_metals": "Si at 1.66 Å (4 O), In at 2.37 Å (5 O)", "Bader_charge_e": 0.64}]}, "end_over_the_start_eV": {"r²SCAN": 0.15, "HSE06": 0.14, "DD-PBE0": 0.14, "HISS": 0.14, "HSE06, relaxed": 0.13}, "barrier_eV": {"r²SCAN": 0.33, "HSE06": 0.38, "DD-PBE0": 0.4, "HISS": 0.47, "HSE06, relaxed": 0.38}, "barrier's_range_across_methods": {"eV": 0.13, "percent_of_their_mean": 34}, "zero-point_change_eV": -0.13, "rates": {"100 °C": {"prefactor_THz": 330.0, "log10_of_the_rate_per_second": {"r²SCAN": 10.0, "HSE06": 9.4, "DD-PBE0": 9.2, "HISS": 8.2, "HSE06, relaxed": 9.4}, "range_in_decades": 1.8, "H's_rate_over_D's": 3.8}, "250 °C": {"prefactor_THz": 100.0, "log10_of_the_rate_per_second": {"r²SCAN": 10.8, "HSE06": 10.4, "DD-PBE0": 10.2, "HISS": 9.5, "HSE06, relaxed": 10.3}, "range_in_decades": 1.3, "H's_rate_over_D's": 2.7}, "400 °C": {"prefactor_THz": 55.0, "log10_of_the_rate_per_second": {"r²SCAN": 11.2, "HSE06": 10.9, "DD-PBE0": 10.8, "HISS": 10.2, "HSE06, relaxed": 10.9}, "range_in_decades": 1.0, "H's_rate_over_D's": 2.2}}}, {"hop": "the proton moves to another O", "saddles_on_the_way": 2, "at_the_highest": "H turns on its O", "H_moves_Å": [2.65], "film's_change": {"furthest_move": "O by 0.93 Å", "move_over_0.5_Å": "1 O", "bonds_broken": "1 In–O"}, "saddle": {"its_unstable_mode_moves_most": "H", "hydrogen": [{"nearest_O_Å": 0.964, "next_O_Å": 2.01, "between_those_O_Å": 2.93, "nearest_O's_metals": "In at 2.10 Å (5 O), In at 2.17 Å (5 O)", "Bader_charge_e": 0.52}], "atoms_within_3.5_Å_of_the_moving_H_xyz": "H 0.00 0.00 0.00; O -0.28 -0.38 0.84; O 0.98 0.22 -1.74; In -1.13 0.33 -1.68; In 1.79 -0.51 1.20; O 1.73 1.83 0.56; In -2.27 -0.95 1.49; O -2.83 -0.23 -0.52; O -0.67 -2.00 -2.00; O 1.72 -2.44 0.27; O -1.71 2.30 -1.06; In 2.14 1.95 -1.47", "imaginary_wavenumber_cm⁻¹": 702}, "end": {"hydrogen_is": "a hydroxyl", "hydrogen": [{"nearest_O_Å": 0.977, "next_O_Å": 2.08, "between_those_O_Å": 2.72, "nearest_O's_metals": "In at 2.18 Å (5 O), In at 2.26 Å (5 O), In at 2.28 Å (5 O)", "Bader_charge_e": 0.57}]}, "end_over_the_start_eV": {"r²SCAN": 0.71, "HSE06": 0.55, "DD-PBE0": 0.53, "HISS": 0.43, "HSE06, relaxed": 0.56}, "barrier_eV": {"r²SCAN": 1.61, "HSE06": 1.57, "DD-PBE0": 1.58, "HISS": 1.62, "HSE06, relaxed": 1.57}, "barrier's_range_across_methods": {"eV": 0.06, "percent_of_their_mean": 3}, "zero-point_change_eV": -0.02, "rates": {"100 °C": {"prefactor_THz": 150.0, "log10_of_the_rate_per_second": {"r²SCAN": -7.5, "HSE06": -7.0, "DD-PBE0": -7.2, "HISS": -7.7, "HSE06, relaxed": -7.0}, "range_in_decades": 0.7, "H's_rate_over_D's": 1.6}, "250 °C": {"prefactor_THz": 130.0, "log10_of_the_rate_per_second": {"r²SCAN": -1.3, "HSE06": -1.0, "DD-PBE0": -1.1, "HISS": -1.5, "HSE06, relaxed": -1.0}, "range_in_decades": 0.5, "H's_rate_over_D's": 1.4}, "400 °C": {"prefactor_THz": 130.0, "log10_of_the_rate_per_second": {"r²SCAN": 2.1, "HSE06": 2.4, "DD-PBE0": 2.3, "HISS": 2.0, "HSE06, relaxed": 2.4}, "range_in_decades": 0.4, "H's_rate_over_D's": 1.4}}}, {"hop": "the proton moves to another O", "saddles_on_the_way": 3, "H_moves_Å": [4.31], "film's_change": {"furthest_move": "O by 0.57 Å", "move_over_0.5_Å": "1 O", "bonds_broken": "1 In–O", "bonds_made": "1 In–O"}, "saddle": {"its_unstable_mode_moves_most": "H", "hydrogen": [{"nearest_O_Å": 1.243, "next_O_Å": 1.25, "between_those_O_Å": 2.44, "nearest_O's_metals": "In at 2.11 Å (5 O), In at 2.17 Å (6 O), In at 2.29 Å (5 O)", "Bader_charge_e": 0.57}], "atoms_within_3.5_Å_of_the_moving_H_xyz": "H 0.00 0.00 0.00; O -0.78 -0.06 0.97; O 0.53 0.48 -1.02; In -1.70 0.74 -0.83; In 1.13 -0.02 1.86; O -1.23 -1.63 -1.39; O 1.19 -2.03 0.96; In 0.67 -1.12 -2.44; O 1.15 2.22 1.20; In 1.66 2.30 -0.82; In -0.52 -3.29 -0.33; In -2.72 -0.61 2.04", "imaginary_wavenumber_cm⁻¹": 1256}, "end": {"hydrogen_is": "a hydroxyl", "hydrogen": [{"nearest_O_Å": 1.008, "next_O_Å": 1.64, "between_those_O_Å": 2.63, "nearest_O's_metals": "In at 2.19 Å (5 O), In at 2.21 Å (5 O), In at 2.52 Å (6 O)", "Bader_charge_e": 0.61}]}, "end_over_the_start_eV": {"r²SCAN": 0.81, "HSE06": 0.77, "DD-PBE0": 0.77, "HISS": 0.77, "HSE06, relaxed": 0.8}, "barrier_eV": {"r²SCAN": 1.7, "HSE06": 1.68, "DD-PBE0": 1.7, "HISS": 1.76, "HSE06, relaxed": 1.7}, "barrier's_range_across_methods": {"eV": 0.08, "percent_of_their_mean": 5}, "zero-point_change_eV": -0.12, "other_saddles_that_slow_it": [{"over_r²SCAN's_highest_eV": {"r²SCAN": -0.1, "HSE06": -0.11, "DD-PBE0": -0.12, "HISS": -0.14}, "imaginary_wavenumber_cm⁻¹": 702, "zero-point_change_eV": -0.02, "prefactor_THz": {"100 °C": 150.0, "250 °C": 130.0, "400 °C": 130.0}}], "rates": {"100 °C": {"prefactor_THz": 840.0, "log10_of_the_rate_per_second": {"r²SCAN": -8.2, "HSE06": -7.9, "DD-PBE0": -8.1, "HISS": -8.9, "HSE06, relaxed": -8.1}, "range_in_decades": 1.1, "H's_rate_over_D's": 5.8}, "250 °C": {"prefactor_THz": 160.0, "log10_of_the_rate_per_second": {"r²SCAN": -2.2, "HSE06": -2.0, "DD-PBE0": -2.2, "HISS": -2.8, "HSE06, relaxed": -2.2}, "range_in_decades": 0.8, "H's_rate_over_D's": 3.2}, "400 °C": {"prefactor_THz": 79.0, "log10_of_the_rate_per_second": {"r²SCAN": 1.1, "HSE06": 1.3, "DD-PBE0": 1.1, "HISS": 0.7, "HSE06, relaxed": 1.2}, "range_in_decades": 0.6, "H's_rate_over_D's": 2.4}}, "notes": ["Its rates, and H's over D's (in r²SCAN), count the other saddle given too, while the barrier and the prefactor beside them are those of r²SCAN's highest alone. A height over it is from single points at both saddles, as the search left them, with spin tested only at a narrow gap. Relaxed HSE06 takes HSE06's."]}]}, {"charge": "−1", "start": {"hydrogen_is": "H on metal", "hydrogen": [{"nearest_O_Å": 2.572, "its_metals": "In at 1.88 Å (5 O), In at 1.91 Å (4 O)", "Bader_charge_e": -0.45}]}, "search": "22 relaxations at neighbouring places, 11 NEBs and 18 saddles", "ionising": "It can give electrons to the conduction band, as it becomes a hydroxyl. In r²SCAN the lowest such way found has its top 0.83 eV over the start. That is only an upper bound, and has no rate, since the band lies well over its true edge at this k-point.", "hops": [{"hop": "H moves among the metals", "saddles_on_the_way": 1, "H_moves_Å": [2.95], "film's_change": {"furthest_move": "O by 1.31 Å", "move_over_0.5_Å": "5 O", "bonds_broken": "3 In–O", "bonds_made": "3 In–O"}, "saddle": {"its_unstable_mode_moves_most": "H", "hydrogen": [{"nearest_O_Å": 2.351, "its_metals": "In at 2.01 Å (5 O), In at 2.18 Å (6 O)", "Bader_charge_e": -0.46}], "atoms_within_3.5_Å_of_the_moving_H_xyz": "H 0.00 0.00 0.00; In -0.92 1.79 0.14; In -1.00 -1.08 1.60; O -2.31 0.15 0.40; O 1.28 1.82 0.78; In 0.43 0.65 -2.40; O 1.42 -1.16 -1.87; O 0.05 -2.67 0.16; In 2.05 -1.80 0.17; O 0.22 0.52 2.69; Si 1.67 0.88 2.03; O -1.37 -0.68 -2.32; O 0.25 2.59 -1.49; O 2.48 -0.45 1.69; In -0.33 -2.49 -1.99", "imaginary_wavenumber_cm⁻¹": 238}, "end": {"hydrogen_is": "H on metal", "hydrogen": [{"nearest_O_Å": 2.341, "its_metals": "In at 1.76 Å (4 O), In at 1.96 Å (5 O)", "Bader_charge_e": -0.37}]}, "end_over_the_start_eV": {"r²SCAN": 0.1, "HSE06": 0.09, "DD-PBE0": 0.1, "HISS": 0.14, "HSE06, relaxed": 0.09}, "barrier_eV": {"r²SCAN": 0.61, "HSE06": 0.66, "DD-PBE0": 0.68, "HISS": 0.81, "HSE06, relaxed": 0.67}, "barrier's_range_across_methods": {"eV": 0.19, "percent_of_their_mean": 28}, "zero-point_change_eV": -0.07, "rates": {"100 °C": {"prefactor_THz": 86.0, "log10_of_the_rate_per_second": {"r²SCAN": 5.7, "HSE06": 5.0, "DD-PBE0": 4.8, "HISS": 3.0, "HSE06, relaxed": 4.9}, "range_in_decades": 2.6, "H's_rate_over_D's": 1.5}, "250 °C": {"prefactor_THz": 59.0, "log10_of_the_rate_per_second": {"r²SCAN": 7.9, "HSE06": 7.4, "DD-PBE0": 7.2, "HISS": 6.0, "HSE06, relaxed": 7.3}, "range_in_decades": 1.9, "H's_rate_over_D's": 1.3}, "400 °C": {"prefactor_THz": 49.0, "log10_of_the_rate_per_second": {"r²SCAN": 9.1, "HSE06": 8.7, "DD-PBE0": 8.6, "HISS": 7.7, "HSE06, relaxed": 8.7}, "range_in_decades": 1.5, "H's_rate_over_D's": 1.3}}}, {"hop": "H moves among the metals", "saddles_on_the_way": 1, "H_moves_Å": [3.3], "film's_change": {"furthest_move": "O by 1.65 Å", "move_over_0.5_Å": "7 O and 1 In", "bonds_broken": "4 In–O", "bonds_made": "6 In–O"}, "saddle": {"its_unstable_mode_moves_most": "H", "hydrogen": [{"nearest_O_Å": 2.341, "its_metals": "In at 1.87 Å (5 O), In at 2.26 Å (6 O), In at 2.40 Å (5 O)", "Bader_charge_e": -0.43}], "atoms_within_3.5_Å_of_the_moving_H_xyz": "H 0.00 0.00 0.00; In 1.01 -0.66 -1.42; In -1.74 0.99 -1.04; O -0.71 2.08 0.81; In 0.13 0.81 2.26; O 1.80 -1.57 0.49; O -2.13 -1.13 -0.45; O 0.11 1.35 -2.16; O -1.56 -0.53 2.19; Si -2.15 -1.61 1.09; O 2.74 0.68 -1.21; O 0.22 -2.62 -1.77", "imaginary_wavenumber_cm⁻¹": 162}, "end": {"hydrogen_is": "H on metal", "hydrogen": [{"nearest_O_Å": 2.338, "its_metals": "In at 1.81 Å (5 O), In at 1.85 Å (4 O)", "Bader_charge_e": -0.41}]}, "end_over_the_start_eV": {"r²SCAN": 0.16, "HSE06": 0.23, "DD-PBE0": 0.25, "HISS": 0.37, "HSE06, relaxed": 0.24}, "barrier_eV": {"r²SCAN": 1.09, "HSE06": 1.14, "DD-PBE0": 1.16, "HISS": 1.27, "HSE06, relaxed": 1.13}, "barrier's_range_across_methods": {"eV": 0.18, "percent_of_their_mean": 16}, "zero-point_change_eV": -0.06, "rates": {"100 °C": {"prefactor_THz": 140.0, "log10_of_the_rate_per_second": {"r²SCAN": -0.6, "HSE06": -1.3, "DD-PBE0": -1.5, "HISS": -3.1, "HSE06, relaxed": -1.2}, "range_in_decades": 2.5, "H's_rate_over_D's": 1.3}, "250 °C": {"prefactor_THz": 110.0, "log10_of_the_rate_per_second": {"r²SCAN": 3.5, "HSE06": 3.0, "DD-PBE0": 2.9, "HISS": 1.7, "HSE06, relaxed": 3.1}, "range_in_decades": 1.7, "H's_rate_over_D's": 1.2}, "400 °C": {"prefactor_THz": 95.0, "log10_of_the_rate_per_second": {"r²SCAN": 5.8, "HSE06": 5.4, "DD-PBE0": 5.3, "HISS": 4.4, "HSE06, relaxed": 5.5}, "range_in_decades": 1.4, "H's_rate_over_D's": 1.1}}}]}], "note_on_the_runs": "A run of rough relaxations has up to four, with the time of all and the steps of the longest.", "run_times": ["rough r²SCAN relaxations of a search, in our DFT code, 10 runs (156 atoms): 211 to 1,168 s each on 4 vCPUs (AMD EPYC, Intel Xeon).", "rough r²SCAN bands, with their saddles and descents, in our DFT code, 63 runs (156 atoms): 179 to 5,549 s each on 4 vCPUs (AMD EPYC, Intel Xeon).", "r²SCAN saddle search and single point, in our DFT code, 6 runs (156 atoms): 172 to 733 s each on 8 vCPUs (AMD EPYC, Intel Xeon).", "single points in HSE06, DD-PBE0, HISS, with the search for lower states, in our DFT code, 8 runs (156 atoms): 36 to 55 s each on one H100.", "HSE06 saddle search and single point, in our DFT code, 5 runs (156 atoms): 30 to 36 s each on one H100.", "r²SCAN relaxation and single point, in our DFT code, 5 runs (156 atoms): 219 to 660 s each on 8 vCPUs (Intel Xeon).", "HSE06 relaxation and single point, in our DFT code, 5 runs (156 atoms): 23 to 33 s each on one H100.", "the whole cell's rough r²SCAN force constants, by finite differences, in our DFT code (156 atoms): 2,328 s on 16 vCPUs (AMD EPYC).", "the whole cell's rough r²SCAN force constants, by finite differences, in our DFT code, 6 runs (156 atoms): 145 to 174 s each on one H100.", "single points in HSE06, DD-PBE0, HISS, with the search for lower states, in our DFT code, 2 runs (156 atoms): 823 to 1,047 s each on 16 vCPUs (AMD EPYC, Intel Xeon).", "single points in r²SCAN, HSE06, DD-PBE0, HISS, with the search for lower states, in our DFT code, 2 runs (156 atoms): 38 to 48 s each on one H100."]}